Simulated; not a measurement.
{"formula": "Ti2AgC", "space_group": "P6_3/mmc", "property": "plasma frequency and Fermi velocity", "method": {"name": "r²SCAN", "program": "The DFT code and BoltzTraP2 26.3.1", "known_error": "In our tests on 28 metals, its plasma frequencies missed the measured ones by 13% in the median and were mostly too high, most of all in the magnets Fe and FeSn, at 1.7 and 2.6 times the measured."}, "notes": ["BoltzTraP2 interpolated the bands from 364 irreducible k-points. The sums over the Fermi surface are at 300 K, without spin–orbit coupling. The plasma frequency is Drude's, unscreened. All electrons are taken to have one mean free path λ, which isn't calculated. Correlations that make electrons heavier are left out.", "These are the figures of the magnetic order that is given, and can change much with that order."], "caution": "The crystal's structure or ground state is in some doubt; see the notes after the results.", "structure": {"cell": {"a": 3.042, "c": 14.092}, "sites": [["Ti", "4f", "1/3", "2/3", 0.582], ["Ag", "2c", "1/3", "2/3", 0.25], ["C", "2a", 0, 0, 0]], "relaxed_in": "r²SCAN", "starting_structure": "a calculated one, made by putting other elements into a structure from the Materials Project or the Crystallography Open Database and relaxing it with the learned potential PET-OMat"}, "values": {"plasma_frequency_eV": 3.01, "rms_fermi_velocity_1e5_m_per_s": 2.81, "resistivity_times_mean_free_path_1e-16_ohm_m2": 17.0, "lowest_plasma_frequency_eV": 2.51, "highest_plasma_frequency_eV": 3.22, "resistivity_times_mean_free_path_along_best_axis_1e-16_ohm_m2": 14.8, "resistivity_times_mean_free_path_along_worst_axis_1e-16_ohm_m2": 24.3, "spin_polarisation_of_current_percent": 7}, "ground_state": {"method": "r²SCAN", "program": "dft", "energy_above_hull_meV_per_atom": 55, "magnetic_order": "ferromagnetic", "kind_of_order_is_decided_in_this_method": false}, "notes_on_the_results": {"notes": ["The plasma frequency is 3.22 eV in the ab plane and 2.51 along c, with a root mean square of 3.01.", "The resistivity times λ is 14.8 × 10⁻¹⁶ Ω m² in the ab plane and 24.3 along c, with a harmonic mean of 17.0.", "The mean plasma frequency is 2.20 eV for the majority spin and 2.04 eV for the minority spin, which add in squares. In these sums the two spins have 0.21 and 0.41 states per eV and atom, with root-mean-square velocities of 3.50 and 2.36 × 10⁵ m/s. With one relaxation time, the current's spin polarisation is 7%, in favour of the majority spin.", "The remaining notes are on the crystal's structure and ground state.", "The magnetic order is undecided, since a rougher run with opposed spins, which are slight within the atomic spheres, ended near or below parallel spins and wasn't followed up. DFT often gives a metal weak moments that the real one lacks, so this one's may not be real."]}, "run_times": {"this_property": ["r²SCAN single point with band energies, 5 runs (8 atoms, 1,024 k-points, spin-polarised): from 16 s (bands at 156 k-points) to 29 s (bands at 320 k-points) on 16 vCPUs (Intel Xeon), summing to 1.7 min.", "BoltzTraP2, band interpolation and Boltzmann transport, 3 runs (8 atoms, 13 bands): from 5 s (81 irreducible k-points) to 10 s (364 irreducible k-points) on 4 vCPUs (AMD EPYC), summing to 21 s.", "Together these used 29 vCPU-minutes."]}}